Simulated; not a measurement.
{"formula": "LiBeP", "space_group": "P4/nmm", "property": "point defect", "of": {"defect": "V on Li's site"}, "method": {"name": "HSE06 supercell at one k-point, with the atoms held where r²SCAN left them after a search in PBEsol, and corrected for its size", "program": "VASP 6.6.1, with our DFT code for the band gap and the permittivities, and pydefect 0.10.1 for the correction", "known_error": "Twelve levels of V to Ni in five semiconductors, none an oxide or halide, lay 0.2 eV too near the valence band on average and up to 0.75."}, "notes": ["Charges from +4 to −2 were calculated, in a supercell of 60 atoms whose images lie 10.1 Å apart. There, at one mean-value k-point, away from Γ, VASP relaxed 39 defect structures with PBEsol, and then, with r²SCAN, the best at each charge that the defect held. A relaxation stops, often at its first step in the second functional, once it is predicted to gain under 4 meV more in the first or 8 meV in the second, and that gain is counted. One that runs out of steps may have up to 50 meV left. The size correction (after Kumagai and Oba) uses a static permittivity of 10.9 to 16.4 by axis.", "VASP then ran HSE06 on five of the defect's structures and on the perfect cell, with the atoms held. Those are the states that were stable in r²SCAN or might become so, with any other spin that lay lowest in PBEsol but that neither of the two could hold, and the hybrid hasn't tested any other charge. The valence-band top is the perfect cell's highest level, moved by r²SCAN's step from its k-point to the true top, and the gap of 1.8 eV is HSE06's by our DFT code.", "Where V has a partly filled d or f shell, its levels are less sure, since its structures and spins come from semilocal functionals, and a hybrid too can misplace such a shell.", "Only the nearest neighbours are listed, so longer bonds may be left out.", "The remaining notes are on the crystal's structure and ground state.", "The gap in r²SCAN is typically 20 to 30% too narrow, by our tests."], "values": {"host_band_gap_eV": 1.77, "stable_charges": [1, 0], "transition_levels": [{"charges": "+1/0", "above_valence_band_eV": 1.08, "below_conduction_band_eV": 0.68}]}, "structure": {"origin_choice": 2, "cell": {"a": 3.608, "c": 6.003}, "sites": [["Li", "2c", 0.25, 0.25, 0.3535], ["Be", "2a", 0.75, 0.25, 0], ["P", "2c", 0.25, 0.25, 0.783]], "relaxed_in": "r²SCAN", "starting_structure": "a measured one from the Crystallography Open Database"}, "ground_state": {"method": "r²SCAN", "program": "our DFT code", "energy_above_hull_meV_per_atom": 0, "magnetic_order": "none"}, "notes_on_the_results": {"notes": ["As the Fermi level rises through the gap, the defect's charge goes from +1 to 0. (+1/0) lies 1.08 eV above the valence-band top and 0.68 eV below the conduction-band bottom. No negative state was found to be stable in the gap (though the crossing (0/−1) lies only 0.41 eV inside the conduction band).", "Counting from the valence-band top, the study from r²SCAN's energies, in the same gap, has (+1/0) at 1.14 eV.", "At a charge of +1, with three unpaired electrons and 94% of the atoms' spin on one V, it has 4 Be at 2.58 Å, 6 P at 2.61 to 2.94 Å and 4 Li at 3.30 Å, where Li had 5 P at 2.58 to 2.68 Å, 4 Be at 2.79 Å and 4 Li at 3.10 Å, and lies 0.4 Å off the site. At a charge of 0, with four unpaired electrons and 92% of the atoms' spin on one V, it has 5 P at 2.65 Å, 4 Be at 2.70 Å and 4 Li at 3.13 Å, where Li had 5 P at 2.58 to 2.68 Å, 4 Be at 2.79 Å and 4 Li at 3.10 Å.", "In HSE06 some of the charge is in a band at a charge of +4 and +2, so those are left out."]}, "run_times": {"this_property": ["Our DFT code, r²SCAN single point (6 atoms, 128 k-points): 7 s on 4 vCPUs (Intel Xeon Platinum 8259CL).", "Our DFT code, HSE06 single point with band energies (6 atoms, 128 k-points, bands at 3 k-points): 17 s on 16 vCPUs (AMD EPYC).", "Our DFT code, r²SCAN single point with band energies (6 atoms, 216 k-points, bands at 4 k-points): 5 s on 4 vCPUs (AMD EPYC).", "Our DFT code, r²SCAN DFPT Γ-point phonons, permittivity and Born charges with their ground state (6 atoms, 192 k-points, 600-point k-mesh for the density and further k-points of its own for the field's response): 35 s on 4 vCPUs (AMD EPYC).", "pydefect, finite-size charge corrections, 46 runs: 2 to 4 s each on 4 vCPUs, summing to 96 s.", "Its runs, timed or not, include those on the perfect crystal, and the semilocal search for the defect's structures."]}}